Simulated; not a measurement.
{"formula": "K2CrO4", "space_group": "Pnma", "property": "relaxed structure and ground state", "method": {"name": "r²SCAN", "program": "VASP 6.6.1", "in_general": "The crystal is relaxed with density functional theory in VASP, a plane-wave PAW code, using r²SCAN, a meta-GGA functional, with spin. DFT starts from a learned potential's guess (PET-MAD or PET-OMat) where that lies near the starting structure, and from the starting structure too where the guess goes far. A few collinear magnetic orders are tried wherever a moment survives, and the relaxation keeps the starting symmetry unless such an order lowers it. All this is at 0 K, for perfectly ordered crystals, without zero-point energy, spin–orbit coupling, a Hubbard U or long-range dispersion forces. VASP gives the energies, forces and stresses, and our own optimiser moves the atoms and the cell, with the stress corrected for the finite cutoff."}, "structure": {"cell": {"a": 7.628, "b": 5.853, "c": 10.342}, "sites": [["K", "4c", 0.0123, 0.25, 0.1978], ["K", "4c", 0.3366, 0.25, 0.9167], ["Cr", "4c", 0.2711, 0.25, 0.5787], ["O", "4c", 0.1992, 0.25, 0.4285], ["O", "4c", 0.4855, 0.25, 0.5814], ["O", "8d", 0.196, 0.0212, 0.6518]], "relaxed_in": "r²SCAN", "starting_structure": "a measured one from the Crystallography Open Database", "before_relaxation": {"space_group": "Pnma", "cell": {"a": 7.663, "b": 5.922, "c": 10.388}, "sites": [["K", "4c", 0.0111, 0.25, 0.1998], ["K", "4c", 0.3346, 0.25, 0.9145], ["Cr", "4c", 0.271, 0.25, 0.5794], ["O", "4c", 0.1976, 0.25, 0.43], ["O", "4c", 0.4845, 0.25, 0.58], ["O", "8d", 0.1978, 0.0233, 0.6529]]}}, "values": {"volume_Å3_per_atom": 16.49, "density_g_per_cm3": 2.79, "formation_energy_eV_per_atom": -2.158, "cohesive_energy_eV_per_atom": 4.5, "band_gap_eV": 3.33, "least_direct_gap_eV": 3.33, "magnetic_order": "none"}, "measured": ["Measured at an unlisted temperature: a = 7.663 Å, b = 5.922 Å and c = 10.388 Å (McGinnety, Acta Crystallographica B, 1972; COD 9007570). The relaxed volume is 2.0% smaller. In the measured cell, the relaxed fractional coordinates put every atom within 0.03 Å of its measured place."], "notes_on_the_results": {"notes": ["Relaxed K₂CrO₄: space group Pnma, 28 atoms in the primitive cell, 16.49 Å³ per atom, 2.79 g/cm³", "Neighbours: K1 has 9 O at 2.72 to 3.16 Å. K2 has 10 O at 2.68 to 3.23 Å [1 more O at 3.65 Å]. Cr has 4 O (3 at 1.64 and 1 at 1.65 Å) [CrO₄ tetrahedron]. O1 has 1 Cr at 1.65 Å and 5 K at 2.72 to 3.20 Å. O2 has 1 Cr at 1.64 Å and 4 K (1 at 2.68, 1 at 2.89 and 2 at 3.16 Å). O3 has 1 Cr at 1.64 Å and 5 K at 2.73 to 3.23 Å. The shortest K–Cr distance is 3.31 Å and K–K 3.82 Å.", "Formation energy: −2.158 eV per atom, from bcc K (space group Im-3m), antiferromagnetic bcc Cr (space group Im-3m) and O₂ molecules.", "Cohesive energy: 4.50 eV per atom, from free atoms. The elements' own are K 0.85, Cr 3.47, O 2.81.", "Magnetism: no moments survive from a start with parallel spins.", "Band gap (r²SCAN): 3.33 eV, direct, at Γ."]}, "run_times": {"this_calculation": ["The learned potential PET-OMat, first guess at the structure, which DFT may not use (28 atoms): 11 s on 4 vCPUs (AMD EPYC).", "VASP, r²SCAN single point (28 atoms, 12 k-points, spin-polarised, light settings): 12 min on 4 vCPUs (Intel Xeon).", "VASP, r²SCAN single point (28 atoms, 54 k-points): 6.0 min on 16 vCPUs (AMD EPYC).", "The learned potential PET-OMat, finite-difference Hessian to precondition DFT's relaxation (28 atoms): 13 s on 4 vCPUs (AMD EPYC).", "VASP, r²SCAN relaxation (28 atoms, 12 k-points, 3 steps): 8.3 min on 16 vCPUs (AMD EPYC).", "VASP, r²SCAN single point with band energies (28 atoms, 24 k-points, bands at 72 k-points): 21 min on 16 vCPUs (AMD EPYC).", "Together these used 10 vCPU-hours."]}}